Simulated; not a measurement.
{"formula": "CoSi2", "space_group": "Fm-3m", "property": "relaxed structure and ground state", "method": {"name": "PBE", "program": "VASP 6.6.1", "in_general": "The crystal is relaxed with density functional theory in VASP, a plane-wave PAW code, using PBE, a GGA functional, with spin. DFT starts from a learned potential's guess (PET-MAD or PET-OMat) where that lies near the starting structure, and from the starting structure too where the guess goes far. A few collinear magnetic orders are tried wherever a moment survives, and the relaxation keeps the starting symmetry unless such an order lowers it. All this is at 0 K, for perfectly ordered crystals, without zero-point energy, spin–orbit coupling, a Hubbard U or long-range dispersion forces. VASP gives the energies, forces and stresses, and our own optimiser moves the atoms and the cell, with the stress corrected for the finite cutoff."}, "structure": {"cell": {"a": 5.36}, "sites": [["Co", "4a", 0, 0, 0], ["Si", "8c", 0.25, 0.25, 0.25]], "relaxed_in": "PBE", "starting_structure": "a measured one from the Crystallography Open Database", "before_relaxation": {"space_group": "Fm-3m", "cell": {"a": 5.365}, "sites": [["Co", "4a", 0, 0, 0], ["Si", "8c", 0.25, 0.25, 0.25]]}}, "values": {"volume_Å3_per_atom": 12.84, "density_g_per_cm3": 4.96, "formation_energy_eV_per_atom": -0.466, "band_gap_eV": 0.0, "magnetic_order": "none"}, "measured": ["Measured at an unlisted temperature: a = 5.365 Å (Comptes Rendus Hebdomadaires des Seances de l'Academie des Sciences 231, 626, 1950; COD 1008148). The relaxed volume is 0.3% smaller."], "notes_on_the_results": {"notes": ["Relaxed CoSi₂: space group Fm-3m, 3 atoms in the primitive cell, 12.84 Å³ per atom, 4.96 g/cm³", "Neighbours: Co has 8 Si at 2.32 Å [cube]. Si has 4 Co at 2.32 Å and 6 Si at 2.68 Å. The shortest Co–Co distance is 3.79 Å.", "Formation energy: −0.466 eV per atom, from ferromagnetic hcp Co (space group P6_3/mmc) and Si (space group Fd-3m).", "Magnetism: no moments. No lower state came from starting with parallel spins.", "Band gap (PBE): none, so it is a metal. The density of states at the Fermi level, averaged over about 0.1 eV, is 0.35 per eV per atom."]}, "run_times": {"this_calculation": ["VASP, PBE single point, 3 runs (3 atoms, light settings): from 8 s (9×9×9 k-mesh) to 16 s (9×9×9 k-mesh, spin-polarised) on 16 vCPUs, summing to 33 s.", "The learned potential PET-OMat, finite-difference Hessian to precondition DFT's relaxation, 2 runs (3 atoms): 8 to 9 s each on 4 vCPUs (AMD EPYC).", "VASP, PBE relaxation, 2 runs (3 atoms): 20 s (14×14×14 k-mesh, 2 steps) and 23 s (8×8×8 k-mesh, 3 steps) on 16 vCPUs (AMD EPYC).", "VASP, PBE single point with band energies (3 atoms, 11×11×11 k-mesh, bands at 108 k-points): 14 s on 16 vCPUs (AMD EPYC).", "Together these used 25 vCPU-minutes."]}}